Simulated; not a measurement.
{"formula": "MnWO4", "space_group": "P2/c", "property": "how the gap and the moments change with volume and pressure", "method": {"name": "a calculation under pressure, starting from the crystal as relaxed in revPBE+D3", "program": "our DFT code", "run_in": "revPBE+D3", "as_run": ["Our DFT code calculated the response to pressure, in revPBE+D3."], "in_general": "The crystal is held at 2% less and more volume, or 1% if its gap is narrow, with its shape and atoms relaxed, in the ground state's own method and magnetic order. The gap is that method's own, and not a hybrid's. No slope counts where the two sides differ widely, as when another band edge or spin state takes over. Our DFT code or VASP gives each cell's forces, stress, moments and levels. Our DFT code relaxes the atoms, and our own scripts do so for VASP, whose stress they correct for its cutoff. They also choose the cells and take differences."}, "caution": "Some of these results are doubtful; see the notes after them.", "values": {"gap's_slope_with_the_logarithm_of_the_volume_in_eV": 4.52, "gap's_slope_with_pressure_in_meV_per_GPa": -36.7, "least_direct_gap's_slope_with_the_logarithm_of_the_volume_in_eV": 4.44, "growth_of_the_moments_for_1%_more_volume_in_%": 0.29, "bulk_modulus_under_hydrostatic_pressure_in_GPa": 123}, "structure": {"cell": {"a": 4.753, "b": 5.759, "c": 4.996, "beta": 91.07}, "sites": [["Mn", "2e", 0, 0.1787, 0.25], ["W", "2f", 0.5, 0.679, 0.25], ["O", "4g", 0.2447, 0.1242, 0.5999], ["O", "4g", 0.2831, 0.3947, 0.0602]], "relaxed_in": "revPBE+D3", "starting_structure": "a measured one from the Crystallography Open Database"}, "notes_on_the_results": {"notes": ["Our DFT code calculated the response to pressure, in revPBE+D3.", "Under pressure: with 2% less and more volume (steps of 0.02 in ln V), and the shape and atoms relaxed, in the same magnetic order, the pressure changes by +2.60 and −2.33 GPa, which is a bulk modulus of 123 GPa. Each 1% of volume changes a by 0.38%, b by 0.43% and c by 0.19%.", "The revPBE+D3 gap changes by −89 meV when squeezed and by +92 meV when stretched, so dE/d ln V is 4.52 eV and dE/dP is −36.7 meV per GPa.", "The least direct gap changes by −87 meV when squeezed and by +90 meV when stretched, so its dE/d ln V is 4.44 eV and its dE/dP is −36.0 meV per GPa.", "The integral of the spin density's size, which is 0.79 μB per atom, changes by −0.60% when squeezed and by +0.54% when stretched, so d ln m/d ln V is 0.29."], "on_the_method": {"caveats": ["D3's coefficients change steeply with this crystal's size, which may have given it a false cell, energy, modulus or magnetic order."]}}, "run_times": {"this_calculation": ["Our DFT code, revPBE+D3 relaxation in a fixed cell, 9 runs (24 atoms, 144 k-points, spin-polarised): from 17 s (2 steps) to 3.4 min (6 steps) on 16 vCPUs, summing to 14 min.", "Our DFT code, revPBE+D3 single point with band energies, 3 runs (24 atoms, 144 k-points, bands at 45 k-points, spin-polarised): 27 to 50 s each on 16 vCPUs (Intel Xeon), summing to 1.8 min.", "Together these used 4.1 vCPU-hours."]}}